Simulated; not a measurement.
{"formula": "Mg4MnTe5", "space_group": "I-4", "property": "electric field gradients and quadrupole couplings", "method": {"name": "r²SCAN+rVV10", "program": "dft", "known_error": "In our tests on 74 crystals, none a known magnet or with a U, 83 quadrupole couplings lay typically 10% from the measured ones, but small ones can be far off, and in four salts with nearly degenerate d orbitals Fe's Mössbauer splittings were mostly 1.6 to 3 times too large."}, "notes": ["The gradients are for atoms at rest. Vzz is the tensor's principal value of largest size. A coupling is the size of eQVzz/h, for the isotope's tabulated quadrupole moment Q (Stone, IAEA, INDC(NDS)-0833, 2021). A site's number counts its element's sites in the structure's order.", "Spin–orbit coupling is left out, which can move the gradients at and beside Te. In our tests it moved some heavy elements' by next to nothing, and Bi's in Bi₂Se₃ by over half.", "The gradients are those of the magnetic state, whose order, uneven filling of the orbitals or slight distortion can give a site a gradient or an asymmetry that the structure's symmetry forbids. Where it makes a site's atoms differ, the largest is given. An NQR line leaves out the hyperfine field of that order, which would split it.", "The remaining notes are on the crystal's structure and ground state.", "Without a U, the gap in r²SCAN+rVV10 of a compound with moments on an open d shell can be several times too narrow.", "With spin–orbit coupling a gap in r²SCAN+rVV10 is usually too narrow, so it needn't be nearer the real one than the gap without.", "r²SCAN+rVV10 can choose the wrong magnetic order, or give one to a crystal that really has none."], "caution": "Some of these results are doubtful; see the notes after them.", "values": {"sites": {"Mg": {"Vzz_1e21_V_per_m2": 0.043, "asymmetry": 0.83, "isotope": "25Mg", "quadrupole_coupling_size_MHz": 0.205, "highest_NQR_line_MHz": 0.056}, "Mn": {"Vzz_1e21_V_per_m2": 0.042, "asymmetry": 0.0, "Vzz_axis": "along c", "isotope": "55Mn", "quadrupole_coupling_size_MHz": 0.334, "highest_NQR_line_MHz": 0.1}, "Te1": {"Vzz_1e21_V_per_m2": 0.084, "asymmetry": 0.0}, "Te2": {"Vzz_1e21_V_per_m2": 1.65, "asymmetry": 0.32}}}, "structure": {"cell": {"a": 10.139, "c": 6.414}, "sites": [["Mg", "8g", 0.1003, 0.299, 0.4995], ["Mn", "2a", 0, 0, 0], ["Te", "2c", 0, 0.5, 0.25], ["Te", "8g", 0.0981, 0.8026, 0.7545]], "relaxed_in": "r²SCAN+rVV10", "starting_structure": "a calculated one, made by putting other elements into a structure from the Materials Project or the Crystallography Open Database and relaxing it with the learned potential PET-OMat"}, "ground_state": {"method": "r²SCAN+rVV10", "program": "dft", "energy_above_hull_meV_per_atom": 11, "magnetic_order": "antiferromagnetic"}, "notes_on_the_results": {"notes": ["By Löwdin's projections, Mn's d orbitals hold 5.34 electrons, and dxy + dx²−y² − (dxz + dyz)/2 − dz² is 0.00, with z along the axis of Vzz. These counts move charge from anions to cations, so they compare only between sites with like neighbours, and to about 0.03 electron. A positive imbalance makes Vzz more positive, but uneven p orbitals, which aren't counted, often outweigh it.", "Where the asymmetry is near 1, Vzz's sign and axis say little.", "The remaining notes are on the crystal's structure and ground state.", "The ground state's band edges weren't searched for again with spin–orbit coupling, so its gap with that may be too wide."]}, "run_times": {"this_property": ["r²SCAN+rVV10 single point with electric field gradients (20 atoms, 80 k-points, spin-polarised): 46 s on 16 vCPUs (AMD EPYC).", "r²SCAN+rVV10 single point (20 atoms, 80 k-points, spin-polarised): 73 s on 16 vCPUs (AMD EPYC).", "Together these used 32 vCPU-minutes."]}}